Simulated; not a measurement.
{"material": "ZrO2 with Mg on 3.12% of the cation sites and Mo on 3.12% of the cation sites, stress-free", "series": ["Fluorite oxides with 1 Mg on cation sites and 1 Mo on cation sites, in a cell of 32 formula units, stress-free: the host changes", "ZrO2 with 1 X on cation sites and 1 Mo on cation sites, in a cell of 32 formula units, stress-free: the element X changes", "ZrO2 with n Mg on cation sites and n Mo on cation sites, in a cell of 32 formula units, stress-free: the number n changes"], "method": "Plane-wave PAW DFT in our DFT code, with static nuclei, in a neutral periodic cell of 32 formula units, Zr30MgMoO64. Structures were searched with the learned potential PET-MAD, which also proposed the steps, and relaxed on r²SCAN+rVV10's forces at the k-point (¼, ¼, ¼). Values in r²SCAN, PBEsol and LDA are each relaxed again in that functional, on its own lattice, and HSE06's are single points on the r²SCAN+rVV10 structures. Energies, gaps and charges are taken on four k-points that include Γ, after a search for lower electronic states, which also tries spin in the main method, and in the others if the gap is narrow. A gap is between the last filled and the first empty level there, a defect's included. The smooth cutoff is centred at 570 eV, or 510 eV in HSE06. The cell's edges are free and its angles held. The polar phase's long axis is a, its polar and spacer layers alternate along b, and its polar axis is c. Space groups are those of the pure oxides. The starting state was tested for a plateau by relaxing its atoms further, towards 0.001 eV/Å, and then its cell if they moved, and any fall of over 0.5 meV per formula unit was kept. The reversed states and any minimum on a route weren't tested so. The cations are in one fixed quasi-random arrangement. Coordinations are Hoppe's effective ones, with their weighted bond lengths. The dopants' and vacancies' sites aren't searched again in the reversed state, so it can differ in energy. Uniform reversal is a climbing elastic band on which the rows of anions along c are held in step, as is the ions' net shift along a and b. The atoms are otherwise free. A barrier is its top over the starting state. That top wasn't tested for a second unstable direction, so a lower way may lie beside it. The polarisation is half the charge that a reversal moves along c, by Berry phases. Those phases, and the images' and the reversed state's energies, are at (¼, ¼, ¼). The steepest slope is the field along c at which the band's own path would run downhill throughout. Nothing is relaxed in a field, so it only estimates the intrinsic coercive field. Real films switch by nuclei and moving walls, at lower fields. The free path holds no atoms, and its barrier depends on the cell's size. It was searched with PET-MAD, on which its way between the saddles rests. The other methods have only the saddle that is highest in the main one.", "known_errors": ["The checks against measurements give mean differences, for r²SCAN+rVV10 unless another method is named. Our marks were set beforehand. A value's is in brackets, and changes between compositions or stresses have to be within 50% of their size, with 80% going the right way.", "The polarisation by the tetragonal route, against spontaneous ones inferred from Y-doped HfO2 films: 12% off on 3 values (mark 20%). This met our marks.", "That polarisation, against √3 times the remanent one of (111) HfO2 films with Ce, Y or Zr: 2.1 times as large on 5 values (mark 20%); the changes are 46% off; 2 of 2 go the right way. This missed our marks. A remanent value counts only the part of a film that is polar and switches.", "The steepest slope of a uniform reversal's energy against its polarisation, on the route where it's least, against the coercive fields along c of (111) HfO2 films with Ce, Y or Zr: 7.7 times as large on 5 values (mark 50%). This missed our marks. Films switch by nuclei and moving walls.", "Barriers have no measured values. Other dopants weren't checked, nor the effects of vacancies or strain.", "VASP's r²SCAN+rVV10 differs by 4% on 22 barriers (of 74 meV per formula unit on average).", "In undoped crystals, on 24 barriers (of 106 meV per formula unit on average), the differences from the RPA are 5% for r²SCAN+rVV10, 7% for r²SCAN, 5% for PBEsol, 9% for LDA and 12% for HSE06.", "The free path is searched twice, the second time harder, and the lower sound one is kept. ", "Our DFT code warns that the Berry phases' mesh is coarse, but 2×2×4 k-points changed 15 polarisations by 0.3% at most.", "Another quasi-random arrangement of the dopants changed 48 uniform barriers by 11% on average, and 37 meV per formula unit at most."], "doubts": ["Some of these results are doubtful; see the notes after them."], "starting_state": {"r²SCAN+rVV10": {"a_b_c_A": [5.267, 5.051, 5.077], "volume_per_cation_site_A3": 33.76, "by_element": {"Mg": {"coordination": 6.2, "bond_A": 2.164, "bader_charge_e": 1.78}, "Zr": {"coordination": 6.7, "bond_A": 2.142, "bader_charge_e": 2.69}, "Mo": {"coordination": 5.9, "bond_A": 1.956, "bader_charge_e": 2.85}, "O": {"coordination": 3.3, "bond_A": 2.132, "bader_charge_e": -1.33}}, "mean_anion_shifts_from_fluorite_A": {"tetragonal_along_a": 0.361, "polar_along_c": 0.28, "antipolar_along_c": 0.278}}, "gap_eV": {"r²SCAN+rVV10": 2.1, "HSE06": 3.08}}, "uniform_reversal": {"by the tetragonal structure": {"motion": "The threefold oxygens go back through their fluorite sites, and the same layers end polar.", "barrier_meV_per_formula_unit": {"r²SCAN+rVV10": 28.0, "r²SCAN": 25.1, "PBEsol": 29.0, "HSE06": 23.3}, "polarisation_uC_per_cm2": {"r²SCAN+rVV10": 52.6, "r²SCAN": 49.5, "PBEsol": 53.3, "LDA": 56.0}, "steepest_slope_as_a_field_there_and_back_MV_per_cm": {"r²SCAN+rVV10": [7.8, 7.6], "r²SCAN": [7.1, 6.7], "PBEsol": [8.1, 8.0], "LDA": [9.0, 8.7]}, "reversed_state's_energy_meV_per_formula_unit": {"r²SCAN+rVV10": -1.7, "r²SCAN": -2.0, "PBEsol": -1.3, "LDA": -0.8}, "r²SCAN+rVV10": {"tetragonal_minimum": "yes", "anions'_mean_travel_against_the_cations_A": 0.561, "effective_charge_of_an_anion_over_that_travel_e": -1.98, "images": {"charge_switched_uC_per_cm2": [0.0, 8.0, 15.1, 21.6, 27.5, 39.9, 52.6, 64.5, 76.5, 82.2, 89.6, 97.3, 105.3], "energy_meV_per_formula_unit": [0.0, 5.6, 16.7, 25.4, 28.0, 18.7, 8.5, 17.7, 27.1, 25.1, 15.9, 4.1, -1.7], "largest_force_left_eV_per_A": 0.06}}, "top": {"r²SCAN+rVV10": {"a_b_c_A": [5.255, 5.08, 5.089], "volume_per_cation_site_A3": 33.96, "by_element": {"Mg": {"coordination": 5.5, "bond_A": 2.118, "bader_charge_e": 1.77}, "Zr": {"coordination": 6.3, "bond_A": 2.133, "bader_charge_e": 2.69}, "Mo": {"coordination": 4.5, "bond_A": 1.852, "bader_charge_e": 2.85}, "O": {"coordination": 3.1, "bond_A": 2.117, "bader_charge_e": -1.33}}, "mean_anion_shifts_from_fluorite_A": {"tetragonal_along_a": 0.321, "polar_along_c": 0.129, "antipolar_along_c": 0.115}}, "gap_eV": {"r²SCAN+rVV10": 2.45, "HSE06": 3.44}}}, "with the layers changing roles": {"motion": "The spacer layers turn polar as the polar ones turn into spacers. Halfway is the Pbcn structure, or the tetragonal one where the antipolar shift vanishes.", "barrier_meV_per_formula_unit": {"r²SCAN+rVV10": 87.5, "r²SCAN": 56.4, "PBEsol": 86.3, "HSE06": 35.7}, "HSE06_along_the_band": {"about": "The r²SCAN+rVV10 top is image 5, where the start is 0. HSE06 was run on each inner image whose r²SCAN+rVV10 energy over the start is positive and exceeds 80% of HSE06's at that top, and its highest counts as its top. Its own path wasn't relaxed.", "energy_by_image_meV_per_formula_unit": {"2": 18.3, "3": 33.7, "4": 34.7, "5": 19.8, "6": 22.0, "7": 22.2, "8": 35.7, "9": 33.1, "10": 15.7}}, "another_way": "In r²SCAN+rVV10 this band keeps an antipolar shift halfway, as the Pbcn structure does. A second band to the same state, begun by the tetragonal structure, has a barrier of 31.4 meV per formula unit. So this route's other values aren't for the lowest way to that state.", "polarisation_uC_per_cm2": {"r²SCAN+rVV10": 52.4, "r²SCAN": 49.0, "PBEsol": 53.1, "LDA": 55.8}, "steepest_slope_as_a_field_there_and_back_MV_per_cm": {"r²SCAN+rVV10": [12.3, 12.9], "r²SCAN": [9.4, 10.0], "PBEsol": [12.7, 11.6]}, "reversed_state's_energy_meV_per_formula_unit": {"r²SCAN+rVV10": -1.6, "r²SCAN": -2.0, "PBEsol": -1.2, "LDA": -1.0}, "no_field": "In LDA the band takes another way, or is too irregular for one.", "antipolar_shift_near_halfway_A": {"r²SCAN+rVV10": 0.36, "r²SCAN": 0.38, "PBEsol": 0.36, "LDA": 0.02}, "r²SCAN+rVV10": {"anions'_mean_travel_against_the_cations_A": 0.558, "effective_charge_of_an_anion_over_that_travel_e": -1.98, "images": {"charge_switched_uC_per_cm2": [0.0, 10.9, 23.4, 35.1, 46.5, 53.2, 52.9, 52.8, 60.4, 70.4, 82.0, 94.5, 104.7], "energy_meV_per_formula_unit": [0.0, 10.1, 36.7, 65.9, 84.1, 87.6, 86.9, 86.9, 83.4, 65.1, 34.2, 7.6, -1.6], "largest_force_left_eV_per_A": 0.04}}, "top": {"r²SCAN+rVV10": {"a_b_c_A": [5.685, 4.972, 5.201], "volume_per_cation_site_A3": 36.76, "by_element": {"Mg": {"coordination": 5.9, "bond_A": 2.112, "bader_charge_e": 1.77}, "Zr": {"coordination": 5.7, "bond_A": 2.092, "bader_charge_e": 2.7}, "Mo": {"coordination": 5.4, "bond_A": 1.895, "bader_charge_e": 2.9}, "O": {"coordination": 2.8, "bond_A": 2.08, "bader_charge_e": -1.34}}, "mean_anion_shifts_from_fluorite_A": {"tetragonal_along_a": 0.568, "polar_along_c": -0.003, "antipolar_along_c": 0.369}}, "gap_eV": {"r²SCAN+rVV10": 2.7, "HSE06": 3.69}}}, "across the cation planes": {"motion": "The threefold oxygens go on through a plane of cations, by the Pbcm structure. That moves charge the opposite way to the other two routes.", "barrier_meV_per_formula_unit": {"r²SCAN+rVV10": 125.1, "r²SCAN": 138.2, "PBEsol": 130.2, "LDA": 126.4, "HSE06": 157.9}, "polarisation_uC_per_cm2": {"r²SCAN+rVV10": 68.1, "r²SCAN": 70.8, "PBEsol": 67.9, "LDA": 67.2}, "steepest_slope_as_a_field_there_and_back_MV_per_cm": {"r²SCAN+rVV10": [13.5, 13.5], "r²SCAN": [14.4, 14.4], "PBEsol": [14.3, 14.3], "LDA": [14.2, 14.3]}, "reversed_state's_energy_meV_per_formula_unit": {"r²SCAN+rVV10": -1.5, "r²SCAN": -1.9, "PBEsol": -1.0, "LDA": -0.8}, "r²SCAN+rVV10": {"anions'_mean_travel_against_the_cations_A": 0.711, "effective_charge_of_an_anion_over_that_travel_e": -2.02, "images": {"charge_switched_uC_per_cm2": [0.0, 9.0, 20.1, 33.8, 49.8, 67.5, 85.9, 102.6, 116.6, 127.7, 136.2], "energy_meV_per_formula_unit": [0.0, 7.9, 32.8, 71.6, 109.3, 125.1, 108.3, 69.4, 29.8, 5.4, -1.5], "largest_force_left_eV_per_A": 0.06}}, "top": {"r²SCAN+rVV10": {"a_b_c_A": [5.284, 4.996, 4.988], "volume_per_cation_site_A3": 32.92, "by_element": {"Mg": {"coordination": 5.7, "bond_A": 2.126, "bader_charge_e": 1.77}, "Zr": {"coordination": 6.1, "bond_A": 2.128, "bader_charge_e": 2.67}, "Mo": {"coordination": 5.6, "bond_A": 1.921, "bader_charge_e": 2.84}, "O": {"coordination": 3.0, "bond_A": 2.104, "bader_charge_e": -1.32}}, "mean_anion_shifts_from_fluorite_A": {"tetragonal_along_a": 0.369, "polar_along_c": 0.62, "antipolar_along_c": 0.619}}, "gap_eV": {"r²SCAN+rVV10": 2.11, "HSE06": 3.07}}}}, "easiest_uniform_route": {"r²SCAN+rVV10": "by the tetragonal structure", "PBEsol": "by the tetragonal structure", "HSE06": "by the tetragonal structure", "note": "r²SCAN+rVV10 counts the second band with the layers changing roles. The other methods have only the first bands."}, "lowest_free_path_found": {"search": "PET-MAD relaxed 14 paths, towards 3 reversed states. The one that was kept, by its r²SCAN+rVV10 top, began as the route by the tetragonal structure, taken as a moving front. It has 2 high summits in PET-MAD, of which r²SCAN+rVV10 refined 1. No path began from the second, lower band with the layers changing roles, which might have led to a lower one.", "barrier_meV_per_formula_unit": {"r²SCAN+rVV10": 21.3, "r²SCAN": 18.1, "PBEsol": 21.7, "LDA": 22.5, "HSE06": 14.2}, "r²SCAN+rVV10": {"barrier_eV_per_cell": 0.68, "barrier_over_the_lowest_uniform_one": 0.76, "rows_of_oxygen_at_the_top": {"under a fifth of the way": 0, "on their way": 4, "over four fifths of the way": 4}}, "top": {"r²SCAN+rVV10": {"a_b_c_A": [5.259, 5.083, 5.088], "volume_per_cation_site_A3": 34.01, "by_element": {"Mg": {"coordination": 5.6, "bond_A": 2.14, "bader_charge_e": 1.78}, "Zr": {"coordination": 6.3, "bond_A": 2.134, "bader_charge_e": 2.69}, "Mo": {"coordination": 4.8, "bond_A": 1.862, "bader_charge_e": 2.86}, "O": {"coordination": 3.1, "bond_A": 2.118, "bader_charge_e": -1.33}}, "mean_anion_shifts_from_fluorite_A": {"tetragonal_along_a": 0.328, "polar_along_c": -0.132, "antipolar_along_c": -0.119}}, "gap_eV": {"r²SCAN+rVV10": 2.68, "HSE06": 3.7}}}, "changes": {"from": "ZrO2, stress-free", "the barrier to uniform reversal by the tetragonal structure, in meV per formula unit": {"r²SCAN+rVV10": -14.2, "r²SCAN": -15.7, "PBEsol": -12.5, "HSE06": -17.8, "methods_agree_on_the_sign": "yes"}, "the barrier to uniform reversal with the layers changing roles, in meV per formula unit": {"r²SCAN+rVV10": -21.6, "r²SCAN": -22.8, "PBEsol": -21.7, "HSE06": -23.8, "methods_agree_on_the_sign": "yes among these, but there is no value in LDA", "note": "The other case's record lists a doubt on this."}, "the barrier to uniform reversal across the cation planes, in meV per formula unit": {"r²SCAN+rVV10": -4.0, "r²SCAN": -4.2, "PBEsol": -4.6, "LDA": -4.3, "HSE06": -5.9, "methods_agree_on_the_sign": "yes"}, "the barrier on the lowest free path found, in meV per formula unit": {"r²SCAN+rVV10": -20.9, "r²SCAN": -22.7, "PBEsol": -19.9, "LDA": -15.8, "HSE06": -26.7, "methods_agree_on_the_sign": "yes", "note": "The two paths differ in kind, as only one has its rows in step at its top."}, "the polarisation that reverses by the tetragonal structure, in μC/cm²": {"r²SCAN+rVV10": -1.1, "r²SCAN": -2.2, "PBEsol": -1.2, "LDA": -0.4, "methods_agree_on_the_sign": "yes"}, "the polarisation that reverses across the cation planes, in μC/cm²": {"r²SCAN+rVV10": 1.6, "r²SCAN": 3.0, "PBEsol": 1.7, "LDA": 1.1, "methods_agree_on_the_sign": "yes"}}, "r²SCAN+rVV10_structure_at_the_top_by_the_tetragonal_structure": {"cell_A": [[10.51, 0.0, 0.0], [0.0, 10.159, 0.0], [0.0, 0.0, 10.179]], "fractional_positions": {"Mg": "0.0117 0.0023 0.0122", "Zr": "0.0113 0.0067 0.5099; 0.9849 0.2410 0.2517; 0.9990 0.2455 0.7637; 0.0017 0.5033 0.0102; 0.9983 0.5057 0.5175; 0.9910 0.7537 0.2621; 0.9951 0.7578 0.7754; 0.2347 0.0089 0.2534; 0.2401 0.9970 0.7620; 0.2525 0.2391 0.9994; 0.2620 0.2398 0.5123; 0.2418 0.5007 0.7582; 0.2625 0.7491 0.0085; 0.2507 0.7466 0.5117; 0.5034 0.0058 0.0104; 0.5090 0.9974 0.5067; 0.4984 0.2442 0.2652; 0.4936 0.2451 0.7595; 0.5107 0.5088 0.0054; 0.5135 0.4960 0.5114; 0.4964 0.7495 0.2552; 0.4907 0.7431 0.7533; 0.7435 0.0077 0.2544; 0.7452 0.0041 0.7642; 0.7578 0.2432 0.0054; 0.7644 0.2461 0.5116; 0.7410 0.5067 0.2593; 0.7470 0.5062 0.7618; 0.7599 0.7552 0.0093; 0.7579 0.7524 0.5149", "Mo": "0.2323 0.5031 0.2620", "O": "0.1430 0.1479 0.1418; 0.1068 0.1424 0.3893; 0.1505 0.1267 0.6373; 0.1101 0.1320 0.8880; 0.0783 0.4011 0.1656; 0.1745 0.3995 0.3959; 0.0950 0.3793 0.6423; 0.1569 0.3855 0.9012; 0.1568 0.6299 0.1531; 0.0972 0.6357 0.3942; 0.1462 0.6297 0.6431; 0.1062 0.6331 0.8999; 0.0893 0.8887 0.1597; 0.1679 0.8955 0.4096; 0.0897 0.8844 0.6532; 0.1596 0.8781 0.8994; 0.3912 0.1339 0.1325; 0.3572 0.1067 0.3856; 0.3990 0.1160 0.6331; 0.3560 0.1115 0.8839; 0.3193 0.3833 0.1714; 0.4193 0.3467 0.4204; 0.3393 0.3558 0.6645; 0.4120 0.3556 0.9180; 0.4007 0.6281 0.1278; 0.3371 0.6020 0.3714; 0.3950 0.6136 0.6264; 0.3559 0.6143 0.8812; 0.3413 0.8722 0.1556; 0.4168 0.8410 0.4174; 0.3367 0.8558 0.6603; 0.4129 0.8570 0.9087; 0.6410 0.1380 0.1372; 0.6078 0.1292 0.3865; 0.6491 0.1317 0.6373; 0.6027 0.1363 0.8897; 0.5733 0.3969 0.1636; 0.6666 0.3845 0.4059; 0.5921 0.3872 0.6602; 0.6636 0.3945 0.9104; 0.6483 0.6355 0.1341; 0.5952 0.6258 0.3821; 0.6464 0.6295 0.6343; 0.6069 0.6388 0.8832; 0.5871 0.8944 0.1568; 0.6635 0.8868 0.4037; 0.5896 0.8843 0.6545; 0.6591 0.8964 0.9106; 0.8892 0.1124 0.1294; 0.8575 0.1162 0.3834; 0.9025 0.1238 0.6317; 0.8516 0.1311 0.8726; 0.8311 0.3591 0.1572; 0.9198 0.3591 0.4073; 0.8437 0.3699 0.6526; 0.9107 0.3660 0.9044; 0.8998 0.6167 0.1414; 0.8461 0.6159 0.3936; 0.8980 0.6234 0.6449; 0.8557 0.6204 0.8915; 0.8308 0.8520 0.1708; 0.9165 0.8597 0.4151; 0.8398 0.8654 0.6603; 0.9063 0.8692 0.9113"}}, "notes_on_the_results": {"doubts": ["In LDA the band with the layers changing roles settled on another way than in r²SCAN+rVV10, so its top (29.9 meV per formula unit) isn't counted as this route's barrier.", "In r²SCAN+rVV10 the band with the layers changing roles turns sharply at its highest image, which thus wasn't climbing when the band ended. So that barrier is only that image's height, and may be no saddle's.", "On the free path HSE06 has only a point at the r²SCAN+rVV10 top, and is much lower there. Its own top may lie elsewhere on that path and be higher."]}, "run_times": ["tighter r²SCAN+rVV10 relaxations of the phases in our DFT code, 12 runs (96 atoms): 45 to 71 s each on 8 vCPUs (AMD EPYC 9755).", "one route's r²SCAN+rVV10 relaxations and elastic bands in our DFT code, with starts and steps from PET-MAD, 4 runs (96 atoms): 628 to 1,190 s each on 8 vCPUs (AMD EPYC 9755).", "a search for paths with PET-MAD, and its r²SCAN+rVV10 saddles in our DFT code, 2 runs (96 atoms): 622 to 1,116 s each on 16 vCPUs (Intel Xeon 6975P-C).", "r²SCAN+rVV10 single points in our DFT code, with a search for lower electronic states and Bader charges (96 atoms): 1,532 s on 8 vCPUs (AMD EPYC 9755).", "the phases, bands and saddle relaxed again in r²SCAN, in our DFT code, with steps from PET-MAD (96 atoms): 1,821 s on 8 vCPUs (AMD EPYC 9755).", "tighter r²SCAN relaxations of the phases in our DFT code (96 atoms): 212 s on 8 vCPUs (AMD EPYC 9755).", "r²SCAN single points in our DFT code, with a search for lower electronic states (96 atoms): 776 s on 8 vCPUs (AMD EPYC 9755).", "the phases, bands and saddle relaxed again in PBEsol, in our DFT code, with steps from PET-MAD (96 atoms): 1,329 s on 8 vCPUs (AMD EPYC 9755).", "tighter PBEsol relaxations of the phases in our DFT code (96 atoms): 134 s on 8 vCPUs (AMD EPYC 9755).", "PBEsol single points in our DFT code, with a search for lower electronic states (96 atoms): 157 s on 8 vCPUs (AMD EPYC 9755).", "the phases, bands and saddle relaxed again in LDA, in our DFT code, with steps from PET-MAD (96 atoms): 3,241 s on 8 vCPUs (AMD EPYC 9755).", "tighter LDA relaxations of the phases in our DFT code (96 atoms): 104 s on 8 vCPUs (AMD EPYC 9755).", "LDA single points in our DFT code, with a search for lower electronic states (96 atoms): 175 s on 8 vCPUs (AMD EPYC 9755).", "HSE06 single points in our DFT code, with a search for lower electronic states, 2 runs (96 atoms): 57 to 64 s each on one H100.", "r²SCAN+rVV10 single points in our DFT code, with a search for lower electronic states and Berry phases (96 atoms): 1,766 s on 8 vCPUs (AMD EPYC 9755).", "r²SCAN single points in our DFT code, with a search for lower electronic states and Berry phases (96 atoms): 1,680 s on 8 vCPUs (AMD EPYC 9755).", "PBEsol single points in our DFT code, with a search for lower electronic states and Berry phases (96 atoms): 459 s on 8 vCPUs (AMD EPYC 9755).", "LDA single points in our DFT code, with a search for lower electronic states and Berry phases (96 atoms): 576 s on 8 vCPUs (AMD EPYC 9755).", "r²SCAN+rVV10 single points in our DFT code, with a search for lower electronic states, 3 runs (96 atoms): 151 to 241 s each on 8 vCPUs (AMD EPYC 9755)."]}